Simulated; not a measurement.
{"title": "On α-AlF₃(01-12) at its sixfold site, one Al atom takes 3 NH₂ in exchange for the surface's halide", "sort": "ligand exchange", "process": "A model of a step in thermal atomic layer etching. Materials and reagents are varied systematically, so this pair needn't be a known or workable etch.", "surface": "α-AlF₃(01-12) at its sixfold site. The reacting atom is one of the top Al atoms, chosen for its bonds to F. It starts with 6 F as neighbours, of which 1 F is terminal.", "notation": "Each energy is that of its equation's right side less the left, so it's negative where energy is released. What isn't in square brackets is a gas.", "series": [{"series": "On fluorides and fluorinated surfaces, a metal atom takes 3 NH₂ in exchange for the surface's halide", "what_changes": "the surface", "here": "α-AlF₃(01-12) at its sixfold site"}, {"series": "On surfaces of AlF₃, a metal atom takes 3 NH₂ in exchange for the surface's halide", "what_changes": "the face or the site", "here": "α-AlF₃(01-12) at its sixfold site"}, {"series": "On α-AlF₃(01-12) at its sixfold site, one Al atom takes 3 of an anionic ligand in exchange for the surface's halide", "what_changes": "the ligand", "here": "NH₂"}, {"series": "On α-AlF₃(01-12) at its sixfold site, one Al atom takes one NH₂ after another", "what_changes": "their number", "here": 3}, {"series": "On fluorides and fluorinated surfaces, a metal atom takes as many NH₂ as its valence", "what_changes": "the surface", "here": "α-AlF₃(01-12) at its sixfold site"}], "method": {"slab": "The slab was cut from the crystal, at r²SCAN+rVV10's lattice, as a stoichiometric and nonpolar one whose ending the learned potential PET-MAD chose. Both its sides were relaxed in r²SCAN+rVV10 before its lowest atoms were held. For this record DFT relaxed all but the 56 held atoms of the slab's 192 (Al₄₈F₁₄₄), in a periodic cell of 13.87 by 13.87 Å at 88° (1.92 nm²) that is 30 Å high.", "dft": "Plane-wave PAW DFT in our DFT code, with a cutoff of 570 eV (around which the plane waves fade out), the Γ point alone, Gaussian smearing of 0.02 eV and a dipole correction. Each gas is one molecule in a box, at the same cutoff. Structures were converged on r²SCAN+rVV10's own forces, to 0.03 eV/Å unless a doubt says otherwise, by our optimiser, in which a learned potential only chooses the next point. Each energy is then a single point with a search for lower electronic states, magnetic ones included. The values in HSE06-D3(BJ), rev-vdW-DF2, RPBE and ωB97M-V are such single points on r²SCAN+rVV10's structures, and not those methods' own minima or saddles. RPBE has no dispersion term, so can put a state that dispersion binds, as it does a large adsorbed molecule, far too high.", "search": "Each changed surface was searched with the potential PET-MAD-S 1.6, learned from r²SCAN without spin, with D3(BJ) added, in 432 to 480 relaxations from random starts, short hot dynamics, ligands placed anew and hops of anions. Only forms in which every ligand is whole and bonded to the reacting atom, and no other metal atom has moved by over 1.6 Å, were counted. Those counts include a deeper search, from new starts and with more moves of anions, for the surface with 2 NH₂ on its Al atom and 2 F fewer, the surface with 3 NH₂ on its Al atom and 3 F fewer and the surface without its Al atom and 3 F. For the surface without its Al atom and 3 F, with its other metal atoms free to change sites, DFT also relaxed a form that was found from another start. The vacancy was also searched without the limit on moves. More starts were then made from these states' forms and their relatives' (with other ligands, or more or fewer, on this slab or a like one), and most were first relaxed and ranked with a second learned potential. Such a start led DFT to the given form of [the surface without its Al atom and 3 F, with its other metal atoms free to change sites]. This record's counts and times leave out that ranking, and the starts that weren't kept. Molecules' shapes and spins were searched with the learned potential OrbMol-v2. DFT relaxed the lowest one or few of each, and its own lowest is given. A lower form may exist.", "crystal": "The bulk crystal is AlF₃ in the space group R-3c, relaxed in r²SCAN+rVV10, with a 5×5×5 mesh of k-points."}, "known_errors": ["This sort missed our check against the temperatures at which chlorosilanes and TiCl₄ begin to etch fluoride powders, which tests only an order. Over 17 cases, the energy of an atom's whole removal from one flat face in r²SCAN+rVV10 put 28 of 38 like pairs (74%) in the measured order, where the mark was 75% and chance gives 50%. Those cases rest on seven slabs, and no other ligand or sort of surface was tested.", "A search with twice the effort and another seed led DFT to a form of one of the changed surfaces over 0.1 eV lower in 11 of 46 repeated cases (by up to 1.33 eV). Those repeats were made without any deeper search. On halides, slabs with 1.5 to 2.1 times the atoms changed 12 cases' energies by 0.076 eV on average (2.1% of their mean size), and by at most 0.22. VASP, on the same structures and where it found the same total moments, changed 26 cases' energies by 0.035 eV on average (1.3% of their mean size), and by at most 0.18. A finer k-mesh changed 24 cases' energies by 0.007 eV on average (0.2% of their mean size), and by at most 0.08.", "With two or more ligands on the atom, one search alone can miss a far lower form. ", "Molecules and crystals passed our check of the changes between like cases, against measured or tabulated enthalpies, which include the vibrations that these energies lack. r²SCAN+rVV10's mean errors, with their shares of the enthalpies' mean size, were 0.17 eV (5%) for 19 sublimations of halides, 0.10 eV (9%) for 13 gaseous dimers and adducts, 0.31 eV (33%) for 9 gas reactions that each exchange two to four F for Cl (half of it from InF₃ alone) and 0.33 eV (35%) for 4 reactions that form gaseous acetylacetonates. In the first two groups its values mostly lie above the enthalpies. On r²SCAN+rVV10's structures the four shares were 4, 8, 50 and 52% in HSE06-D3(BJ); 11, 10, 39 and 46% in rev-vdW-DF2; 43, 42, 41 and 53% in RPBE; 4, 5, 35 and 24% in ωB97M-V.", "Energies are electronic ones, extrapolated to no smearing, with no zero-point, thermal or entropy terms and no spin–orbit coupling. They hold for this slab and coverage, and the slab's size wasn't varied for this case.", "These are differences between minima. No barrier was calculated, nor any decomposition of the ligands, and each gas is the one written molecule, though some would condense or form larger ones."], "values": [{"quantity": "energy to take up the last ligand from its acid", "definition": "[the surface with 2 NH₂ on its Al atom and 2 F fewer] + NH₃ → [the surface with 3 NH₂ on its Al atom and 3 F fewer] + HF", "eV": {"r²SCAN+rVV10": 0.85, "HSE06-D3(BJ)": 0.75, "rev-vdW-DF2": 0.78, "RPBE": 1.04, "ωB97M-V": 0.79}, "agreement": "The 4 methods with dispersion agree on the sign, and span 0.10 eV, or 12% of r²SCAN+rVV10's value. RPBE, without dispersion, has the same sign as r²SCAN+rVV10."}, {"quantity": "energy for the atom to leave with its ligands", "definition": "[the surface with 3 NH₂ on its Al atom and 3 F fewer] → [the surface without its Al atom and 3 F] + Al(NH₂)₃", "eV": {"r²SCAN+rVV10": 6.9, "HSE06-D3(BJ)": 6.55, "rev-vdW-DF2": 6.07, "RPBE": 4.02, "ωB97M-V": 6.7}, "agreement": "The 4 methods with dispersion agree on the sign, and span 0.83 eV, or 12% of r²SCAN+rVV10's value. RPBE, without dispersion, has the same sign as r²SCAN+rVV10."}, {"quantity": "energy for the atom to leave as its plain halide", "definition": "[the starting surface] → [the surface without its Al atom and 3 F] + AlF₃", "eV": {"r²SCAN+rVV10": 5.76, "HSE06-D3(BJ)": 5.3, "rev-vdW-DF2": 4.82, "RPBE": 3.32, "ωB97M-V": 5.52}, "agreement": "The 4 methods with dispersion agree on the sign, and span 0.94 eV, or 16% of r²SCAN+rVV10's value. RPBE, without dispersion, has the same sign as r²SCAN+rVV10."}, {"quantity": "energy of the whole removal from this site", "definition": "[the starting surface] + 3 NH₃ → [the surface without its Al atom and 3 F] + Al(NH₂)₃ + 3 HF", "eV": {"r²SCAN+rVV10": 8.82, "HSE06-D3(BJ)": 8.16, "rev-vdW-DF2": 7.77, "RPBE": 6.33, "ωB97M-V": 8.46}, "agreement": "The 4 methods with dispersion agree on the sign, and span 1.05 eV, or 12% of r²SCAN+rVV10's value. RPBE, without dispersion, has the same sign as r²SCAN+rVV10."}, {"quantity": "energy of the vacancy's healing", "definition": "[the surface without its Al atom and 3 F] → [the surface without its Al atom and 3 F, with its other metal atoms free to change sites]", "eV": {"r²SCAN+rVV10": -0.78, "HSE06-D3(BJ)": -0.61, "rev-vdW-DF2": -0.77, "RPBE": -0.86, "ωB97M-V": -0.8}, "agreement": "The 4 methods with dispersion agree on the sign, and span 0.19 eV, or 24% of r²SCAN+rVV10's value. RPBE, without dispersion, has the same sign as r²SCAN+rVV10."}, {"quantity": "energy of the whole removal from the bulk crystal", "definition": "[one Al atom's share of the bulk crystal] + 3 NH₃ → Al(NH₂)₃ + 3 HF", "eV": {"r²SCAN+rVV10": 6.49, "HSE06-D3(BJ)": 6.0, "rev-vdW-DF2": 5.78, "RPBE": 4.82, "ωB97M-V": 6.19}, "agreement": "The 4 methods with dispersion agree on the sign, and span 0.71 eV, or 11% of r²SCAN+rVV10's value. RPBE, without dispersion, has the same sign as r²SCAN+rVV10."}], "notes": ["With 2 NH₂, 1 of the surface's own F has gone to a new site, and that state's energy includes this, on which the methods can differ much.", "The energies of leaving and removal are to the vacancy at the atom's own site. Adding the energy of healing gives them once its neighbours have moved."], "states": {"about": "All of these are r²SCAN+rVV10's, unless a key names another method. An atom's number is its place in the cell, and a bonded neighbour is any atom within about 1.3 times the sum of the covalent radii. A slab's gap and edges are those of the whole thin slab at its k-points, surface states and underside included, so they aren't the material's own. Where a molecule has no bound empty level, its LUMO is a state of its box. The dipole is the whole cell's, and is positive where its positive end is on top. Numbers differ from state to state. Positions are those of the reacting atom, its ligands and their bonded neighbours, or of the atoms around a vacancy, with the vacuum along +z.", "each": [{"state": "the starting surface", "formula": "Al₄₈F₁₄₄", "bonded_neighbours_Å": {"Al18": "F178 1.66, F65 1.84, F117 1.84, F105 1.85, F104 1.86, F61 1.90"}, "bonds_that_tie_it_to_the_surface_Å": {"Al18": [1.84, 1.84, 1.85, 1.86, 1.9]}, "bader_charges_e": {"Al18": 2.66}, "gap_eV": {"r²SCAN+rVV10": 6.76, "HSE06-D3(BJ)": 8.2}, "band_edges_from_the_vacuum_eV": {"r²SCAN+rVV10": {"highest_filled": -10.18, "lowest_empty": -3.42}, "HSE06-D3(BJ)": {"highest_filled": -11.37, "lowest_empty": -3.17}}, "dipole_e_Å": 0.0, "positions_Å": "Al18 10.82 0.39 14.92; F61 11.07 0.01 13.07; F65 12.62 0.09 15.10; F104 11.20 2.14 14.41; F105 9.06 0.62 14.42; F117 10.52 -1.41 15.13; F178 10.53 0.81 16.50"}, {"state": "the surface with 2 NH₂ on its Al atom and 2 F fewer", "formula": "Al₄₈N₂H₄F₁₄₂", "other_starts_relaxed_by_dft_lie_higher_by_eV": [0.13, 0.19, 0.19, 0.39], "bonded_neighbours_Å": {"Al18": "F105 1.77, F61 1.79, F104 1.87, N191 1.92, N194 1.95"}, "bonds_that_tie_it_to_the_surface_Å": {"Al18": [1.77, 1.79, 1.87]}, "ligands'_bonds_to_metal_atoms_Å": ["NH₂: N191–Al18 1.92, N191–Al29 1.95", "NH₂: N194–Al16 1.96, N194–Al18 1.95"], "rise_from_its_starting_place_Å": -0.19, "bader_charges_e": {"Al18": 2.59, "N191": -1.65, "N194": -1.6, "sum over the ligands": -1.54}, "gap_eV": {"r²SCAN+rVV10": 6.46, "HSE06-D3(BJ)": 7.87}, "dipole_e_Å": 0.56}, {"state": "the surface with 3 NH₂ on its Al atom and 3 F fewer", "formula": "Al₄₈N₃H₆F₁₄₁", "other_starts_relaxed_by_dft_lie_higher_by_eV": [0.07, 0.09, 0.29], "bonded_neighbours_Å": {"Al18": "F103 1.77, F61 1.93, N196 1.96, N193 1.96, N190 1.99"}, "bonds_that_tie_it_to_the_surface_Å": {"Al18": [1.77, 1.93]}, "ligands'_bonds_to_metal_atoms_Å": ["NH₂: N190–Al17 1.94, N190–Al18 1.99", "NH₂: N193–Al16 1.96, N193–Al18 1.96", "NH₂: N196–Al18 1.96, N196–Al29 1.92"], "rise_from_its_starting_place_Å": -0.03, "bader_charges_e": {"Al18": 2.56, "N190": -1.59, "N193": -1.61, "N196": -1.64, "sum over the ligands": -2.35}, "gap_eV": {"r²SCAN+rVV10": 6.67, "HSE06-D3(BJ)": 7.69}, "band_edges_from_the_vacuum_eV": {"r²SCAN+rVV10": {"highest_filled": -9.26, "lowest_empty": -2.59}, "HSE06-D3(BJ)": {"highest_filled": -10.05, "lowest_empty": -2.36}}, "dipole_e_Å": 0.96, "positions_Å": "Al16 10.90 3.80 14.65; Al17 7.38 0.51 14.57; Al18 10.20 0.37 14.88; Al29 10.75 -3.02 14.53; F61 11.03 0.03 13.17; F103 8.98 1.07 13.80; N190 8.60 0.31 16.07; H191 8.39 -0.53 16.61; H192 8.47 1.09 16.71; N193 11.13 2.01 15.42; H194 10.82 2.13 16.38; H195 12.12 1.79 15.53; N196 10.81 -1.38 15.52; H197 10.32 -1.52 16.40; H198 11.79 -1.25 15.79"}, {"state": "NH₃", "formula": "NH₃", "bonded_neighbours_Å": {"H1": "N2 1.01"}, "bader_charges_e": {"H1": 0.35, "N2": -1.05}}, {"state": "HF", "formula": "HF", "bonded_neighbours_Å": {"H1": "F2 0.92"}, "bader_charges_e": {"H1": 0.72, "F2": -0.72}}, {"state": "the surface without its Al atom and 3 F", "formula": "Al₄₇F₁₄₁", "other_starts_relaxed_by_dft_lie_higher_by_eV": [0.15, 0.2, 0.44], "bonded_neighbours_Å": {"F102": "Al17 1.64", "F60": "Al3 1.68", "F101": "Al16 1.64", "F114": "Al28 1.64", "F64": "Al46 1.64", "Al28": "F114 1.64, F96 1.77, F78 1.77, F134 1.78, F180 1.89", "Al16": "F101 1.64, F174 1.75, F99 1.76, F98 1.80, F100 1.91", "Al35": "F90 1.72, F100 1.73, F103 1.73, F145 1.81, F176 1.81"}, "gap_eV": {"r²SCAN+rVV10": 6.41, "HSE06-D3(BJ)": 7.8}, "dipole_e_Å": 0.45, "positions_Å": "Al16 10.98 3.91 14.67; Al28 10.68 -3.07 14.68; Al35 7.49 3.81 14.68; F60 11.13 -0.07 12.99; F64 13.54 -0.17 16.00; F101 11.34 2.49 15.40; F102 8.86 0.47 15.27; F114 10.93 -2.30 16.10"}, {"state": "Al(NH₂)₃", "formula": "AlN₃H₆", "bonded_neighbours_Å": {"Al1": "N8 1.77, N5 1.77, N2 1.77"}, "bader_charges_e": {"Al1": 2.5, "N2": -1.58, "N5": -1.58, "N8": -1.58}, "homo_lumo_gap_eV": {"r²SCAN+rVV10": 5.11, "HSE06-D3(BJ)": 5.6}, "positions_Å": "Al1 8.50 8.30 7.97; N2 6.98 7.40 7.87; H3 6.89 6.45 7.57; H4 6.08 7.77 8.12; N5 8.52 9.93 8.66; H6 9.32 10.55 8.69; H7 7.73 10.39 9.09; N8 10.00 7.58 7.38; H9 10.07 6.69 6.90; H10 10.92 7.98 7.46"}, {"state": "AlF₃", "formula": "AlF₃", "bonded_neighbours_Å": {"Al1": "F4 1.63, F3 1.63, F2 1.63"}, "bader_charges_e": {"Al1": 2.6, "F4": -0.87}}, {"state": "the surface without its Al atom and 3 F, with its other metal atoms free to change sites", "formula": "Al₄₇F₁₄₁", "other_starts_relaxed_by_dft_lie_higher_by_eV": [0.31, 0.48, 0.61, 0.78, 0.84], "bonded_neighbours_Å": {"F64": "Al46 1.63", "Al46": "F64 1.63, F144 1.77, F167 1.80, F103 1.81, F60 1.89", "F103": "Al16 1.78, Al46 1.81", "F60": "Al3 1.78, Al46 1.89", "F115": "Al28 1.64", "Al47": "F173 1.66, F157 1.76, F78 1.77, F164 1.79, F169 1.84", "Al17": "F149 1.77, F105 1.78, F104 1.82, F143 1.90, F136 1.93, F150 1.97", "Al34": "F177 1.63, F175 1.81, F162 1.82, F180 1.83, F149 1.84"}, "gap_eV": {"r²SCAN+rVV10": 6.68, "HSE06-D3(BJ)": 8.1}, "dipole_e_Å": 0.27}]}, "run_times": ["r²SCAN+rVV10 relaxation in our DFT code, with the learned potential PET-MAD choosing the steps, 20 runs (188 to 198 atoms): 61 to 425 s each on 16 vCPUs (AMD EPYC, AMD EPYC 9755, Intel Xeon).", "r²SCAN+rVV10 single point in our DFT code, with a search for lower electronic states, 20 runs (188 to 198 atoms): 74 to 406 s each on 16 vCPUs (AMD EPYC, AMD EPYC 9755, Intel Xeon).", "search for low forms with the learned potential PET-MAD and D3(BJ), 9 runs (188 to 198 atoms): 2,032 to 5,615 s each on 16 vCPUs (AMD EPYC, Intel Xeon).", "search for low forms with the learned potential PET-MAD and D3(BJ) (192 atoms): 3,108 s on 32 vCPUs (Intel Xeon).", "rev-vdW-DF2 single point in our DFT code, with a search for lower electronic states, 5 runs (188 to 198 atoms): 55 to 203 s each on 16 vCPUs (AMD EPYC, AMD EPYC 9755, Intel Xeon).", "RPBE single point in our DFT code, with a search for lower electronic states, 5 runs (188 to 198 atoms): 40 to 156 s each on 16 vCPUs (AMD EPYC, AMD EPYC 9755, Intel Xeon).", "HSE06-D3(BJ) single point in our DFT code, with a search for lower electronic states (192 atoms): 16 s on one H200.", "ωB97M-V single point in our DFT code, with a search for lower electronic states (192 atoms): 45 s on one H200.", "HSE06-D3(BJ) single point in our DFT code, with a search for lower electronic states, 4 runs (188 to 198 atoms): 19 to 27 s each on one H100.", "ωB97M-V single point in our DFT code, with a search for lower electronic states, 4 runs (188 to 198 atoms): 45 to 57 s each on one H100.", "search for a molecule's low forms with the learned potential OrbMol-v2, 4 runs (2 to 10 atoms): 16 to 28 s each on 8 vCPUs (AMD EPYC, Intel Xeon).", "r²SCAN+rVV10 relaxation of a molecule in our DFT code, with the learned potential OrbMol-v2 choosing the steps, 4 runs (2 to 10 atoms): 12 to 25 s each on 16 vCPUs (AMD EPYC, Intel Xeon).", "r²SCAN+rVV10 single point of a molecule in our DFT code, with a search for lower electronic states, 4 runs (2 to 10 atoms): 29 to 81 s each on 8 vCPUs (AMD EPYC, Intel Xeon).", "rev-vdW-DF2 single point of a molecule in our DFT code, with a search for lower electronic states, 4 runs (2 to 10 atoms): 18 to 50 s each on 8 vCPUs (AMD EPYC, Intel Xeon).", "RPBE single point of a molecule in our DFT code, with a search for lower electronic states, 4 runs (2 to 10 atoms): 9 to 52 s each on 8 vCPUs (AMD EPYC, Intel Xeon).", "HSE06-D3(BJ) single point of a molecule in our DFT code, with a search for lower electronic states, 4 runs (2 to 10 atoms): 19 to 68 s each on 8 vCPUs (AMD EPYC, Intel Xeon).", "ωB97M-V single point of a molecule in our DFT code, with a search for lower electronic states, 3 runs (2 to 4 atoms): 63 to 191 s each on 8 vCPUs (AMD EPYC, Intel Xeon).", "a run of our DFT code that needed more memory (10 atoms): 251 s on 8 vCPUs (Intel Xeon).", "ωB97M-V single point of a molecule in our DFT code, with a search for lower electronic states (10 atoms): 166 s on 16 vCPUs (Intel Xeon).", "r²SCAN+rVV10 single point of the bulk crystal in our DFT code, with a search for lower electronic states (8 atoms): 4 s on 16 vCPUs (AMD EPYC).", "rev-vdW-DF2 single point of the bulk crystal in our DFT code, with a search for lower electronic states (8 atoms): 4 s on 16 vCPUs (AMD EPYC).", "RPBE single point of the bulk crystal in our DFT code, with a search for lower electronic states (8 atoms): 3 s on 16 vCPUs (AMD EPYC).", "HSE06-D3(BJ) single point of the bulk crystal in our DFT code, with a search for lower electronic states (8 atoms): 42 s on 16 vCPUs (AMD EPYC).", "ωB97M-V single point of the bulk crystal in our DFT code, with a search for lower electronic states (8 atoms): 23 s on one H200."]}